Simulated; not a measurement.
{"formula": "C12H28N6NiO6", "space_group": "P-1", "property": "relaxed structure and formation energy", "method": {"name": "r²SCAN+rVV10", "program": "dft", "known_error": "On molecular and organic crystals with hydrogen in our tests, none with a Hubbard U, it put 14 formation energies 0.1 eV per atom below their measured enthalpies, and made volumes 5% too small, on average. Its competing phases and elements may have used any of our builds. Put on one zero, their energies agreed within 0.13 meV per atom in nine of ten, but about one magnetic run in fifty ended in another state."}, "notes": ["The hull is built from a list of measured and predicted phases of these elements, in the same method. Most of those were relaxed by a learned potential and then loosely by DFT, which in a few left the potential's cell as it was.", "In our tests the cohesive energies of 22 transition metals missed by 0.4 eV per atom on average, and a compound carries its elements' errors in proportion.", "The formation energy leaves out zero-point energy, which matters with so much hydrogen, and in our tests those of compounds rich in N–H bonds lay 0.06 to 0.19 eV per atom below their measured enthalpies.", "The cohesive energy is relative to free atoms, and not to free molecules.", "An organic compound can lie far above the hull and still keep, since its bonds change only over high barriers.", "The groups are judged by their atoms' distances, and leave out bonds to metals.", "A label such as N1 counts that element's sites, in the structure's order.", "The formation energy is relative to N₂ molecules, H₂ molecules, ferromagnetic fcc Ni, graphite and O₂ molecules.", "Our list of phases has no other structure of this formula, so none was compared.", "Without a U, the gap in r²SCAN+rVV10 of a compound with moments on an open d shell can be several times too narrow.", "r²SCAN+rVV10 can choose the wrong magnetic order, or give one to a crystal that really has none."], "caution": "Some of these results are doubtful; see the notes after them.", "structure": {"cell": {"a": 7.087, "b": 7.847, "c": 8.232, "alpha": 94.35, "beta": 113.47, "gamma": 99.64}, "sites": [["N", "2i", 0.1335, 0.2607, 0.2011], ["N", "2i", 0.1951, 0.1209, 0.8948], ["N", "2i", 0.2383, 0.8835, 0.1556], ["H", "2i", 0.0648, 0.4894, 0.2964], ["H", "2i", 0.0778, 0.3988, 0.9869], ["H", "2i", 0.1074, 0.1539, 0.774], ["H", "2i", 0.1538, 0.6575, 0.8765], ["H", "2i", 0.1742, 0.8577, 0.6659], ["H", "2i", 0.1641, 0.6424, 0.5763], ["H", "2i", 0.1417, 0.0343, 0.4406], ["H", "2i", 0.2874, 0.0418, 0.8775], ["H", "2i", 0.3106, 0.498, 0.1791], ["H", "2i", 0.3666, 0.1661, 0.6238], ["H", "2i", 0.3966, 0.3694, 0.9414], ["H", "2i", 0.4035, 0.3828, 0.4351], ["H", "2i", 0.4133, 0.1744, 0.3446], ["H", "2i", 0.4703, 0.2451, 0.117], ["Ni", "1a", 0, 0, 0], ["C", "2i", 0.0122, 0.6495, 0.7539], ["C", "2i", 0.0744, 0.7256, 0.6141], ["C", "2i", 0.2144, 0.3721, 0.0956], ["C", "2i", 0.2323, 0.1685, 0.4993], ["C", "2i", 0.31, 0.2499, 0.3711], ["C", "2i", 0.3355, 0.2815, 0.0146], ["O", "2i", 0.1049, 0.2699, 0.5441], ["O", "2i", 0.2284, 0.8027, 0.2773], ["O", "2i", 0.3937, 0.8847, 0.1191]], "relaxed_in": "r²SCAN+rVV10", "before_relaxation": {"source": "a measured one from the Crystallography Open Database", "space_group": "P-1", "cell": {"a": 7.172, "b": 7.988, "c": 8.33, "alpha": 94.31, "beta": 112.64, "gamma": 100.5}, "sites": [["N", "2i", 0.1351, 0.258, 0.1985], ["N", "2i", 0.1935, 0.1213, 0.8938], ["N", "2i", 0.2381, 0.8857, 0.1538], ["H", "2i", 0.0598, 0.4689, 0.2894], ["H", "2i", 0.0945, 0.399, 0.9979], ["H", "2i", 0.115, 0.1463, 0.7857], ["H", "2i", 0.1356, 0.6634, 0.8607], ["H", "2i", 0.1499, 0.8506, 0.6613], ["H", "2i", 0.1536, 0.6628, 0.5822], ["H", "2i", 0.158, 0.0519, 0.4423], ["H", "2i", 0.2721, 0.0482, 0.8771], ["H", "2i", 0.3049, 0.4787, 0.1684], ["H", "2i", 0.3603, 0.1668, 0.6025], ["H", "2i", 0.3825, 0.3595, 0.9397], ["H", "2i", 0.3945, 0.3718, 0.4188], ["H", "2i", 0.4032, 0.1863, 0.3386], ["H", "2i", 0.4542, 0.2558, 0.1025], ["Ni", "1a", 0, 0, 0], ["C", "2i", 0.0076, 0.6549, 0.7536], ["C", "2i", 0.0666, 0.731, 0.6133], ["C", "2i", 0.2133, 0.3698, 0.0919], ["C", "2i", 0.2387, 0.1715, 0.495], ["C", "2i", 0.312, 0.2529, 0.3651], ["C", "2i", 0.3324, 0.2822, 0.0093], ["O", "2i", 0.1118, 0.2683, 0.5414], ["O", "2i", 0.2248, 0.8009, 0.2706], ["O", "2i", 0.3982, 0.8964, 0.1243]]}}, "values": {"formation_energy_eV_per_atom": -0.255, "energy_above_hull_meV_per_atom": 266, "cohesive_energy_eV_per_atom": 4.19, "band_gap_eV": 1.8, "gap_is_direct": false, "least_direct_gap_eV": 1.97, "density_g_per_cm3": 1.67, "volume_Å3_per_atom": 7.71, "magnetic_order": "ferromagnetic", "kind_of_order_is_decided_in_this_method": false, "net_moment_μB_per_formula_unit": 2.0, "covalent_groups_of_non_metals_per_formula_unit": {"C6H14N2O": 2, "NO2": 2}, "dimensions_of_bonding": 0, "is_polar": false, "nearest_neighbours_Å": {"N–H": 1.01, "H–C": 1.09, "N–O": 1.24, "C–O": 1.42, "N–C": 1.47, "N–Ni": 2.05}, "neighbours": {"N1": "3 C (2 at 1.48 and 1 at 1.49 Å) and 1 Ni at 2.33 Å", "N2": "2 H at 1.01 and 1.02 Å (109° apart), 1 C at 1.47 Å and 1 Ni at 2.05 Å (C–N–Ni 111°)", "N3": "2 O at 1.24 and 1.25 Å (118° apart) and 1 Ni at 2.07 Å", "H1, H2, H4, H5, H6, H7, H9, H10, H11, H12, H13 and H14": "1 C at 1.09 to 1.10 Å", "H3 and H8": "1 N at 1.01 to 1.02 Å, facing 1 O at 2.16 to 2.23 Å (N–H···O 129 to 147°)", "Ni": "6 N (2 at 2.05, 2 at 2.07 and 2 at 2.33 Å) [NiN₆ octahedron, uneven bonds, angles 83 to 97°]", "C1, C3, C5 and C6": "2 H at 1.09 to 1.10 Å (107 to 108° apart), 1 N at 1.47 to 1.49 Å and 1 C at 1.51 Å (N–C–C 109 to 114°)", "C2 and C4": "2 H at 1.09 to 1.10 Å (108 to 109° apart), 1 O at 1.42 to 1.43 Å and 1 C at 1.51 Å (O–C–C 111 to 112°)", "O1": "2 C at 1.42 and 1.43 Å (109° apart)", "O2 and O3": "1 N at 1.24 to 1.25 Å"}, "lowest_mixture_of_other_formulas": [{"formula": "NH3·H2O", "space_group": "Pbca", "share_of_atoms": 0.66, "formation_energy_eV_per_atom": -0.675}, {"formula": "C", "share_of_atoms": 0.217}, {"formula": "NH4CH2O2N", "space_group": "Ibam", "share_of_atoms": 0.104, "formation_energy_eV_per_atom": -0.731, "structure_is_from": "the Materials Project"}, {"formula": "Ni", "share_of_atoms": 0.019}], "energy_above_that_mixture_meV_per_atom": 266}, "measured": ["Measured at 100 K: a = 7.172 Å, b = 7.988 Å, c = 8.330 Å, α = 94.31°, β = 112.64° and γ = 100.50° (Brayshaw et al., Dalton transactions, 2012; COD 7017731). The relaxed volume is 4.4% smaller. In the measured cell, the relaxed fractional coordinates put every atom but H within 0.10 Å of its measured place, and every H within 0.21 Å. A measured place of H is often rough, above all where it was found with X-rays, which hardly see H and put it too near the atom that it is bonded to."], "notes_on_the_results": {"notes": ["DFT reaches this structure both by itself and after a learned potential has taken the relaxation's first steps. No distortion of lower symmetry was looked for, except any that an order of spins or orbitals brings, so the crystal may be unstable against one.", "Another state ties with parallel spins, which are shown by convention.", "The strongest bonds, judged by their lengths, form separate NiC₁₂O₆N₆H₂₈ groups, and the shortest contact between those is H–H at 2.02 Å. Between atoms other than H it is N–O at 2.97 Å.", "The magnetic order is undecided, since the lowest states are too close to rank with confidence. The spins lie 7.1 Å or more apart and hardly couple, so they would be paramagnetic at all but the lowest temperatures.", "The gap depends on the order: in r²SCAN+rVV10 and on the same k-points, another state, with opposed spins and no net moment, has a gap that is 0.12 eV wider.", "The band gap runs from the top of the valence bands at the zone-boundary point k = (0.5, 0, −0.5) in the majority spin to the bottom of the conduction bands at the zone-boundary point k = (0.5, −0.5, 0) in the other. The least direct gap within one spin lies at a point near k = (−0.58, 0.34, 0.14). Here k is in the reciprocal axes of the conventional cell."]}, "run_times": {"relaxation_and_ground_state": ["The learned potential PET-OMat, first guess at the structure, which DFT may not use (53 atoms): 27 s on 4 vCPUs (AMD EPYC).", "r²SCAN+rVV10 single point, 19 runs: from 5 s (53 atoms, 18 k-points, spin-polarised, light settings) to 57 s (53 atoms, 120 k-points) on 16 vCPUs, summing to 5.1 min.", "r²SCAN+rVV10 relaxation, 8 runs: from 23 s (53 atoms, 120 k-points, 2 steps) to 70 s (53 atoms, 3×3×3 k-mesh, spin-polarised, 12 steps) on 16 vCPUs (Intel Xeon), summing to 6.0 min.", "r²SCAN+rVV10 single point with band energies, 3 runs (53 atoms, 120 k-points, spin-polarised): from 39 s (bands at 119 k-points) to 1.9 min (bands at 60 k-points) on 16 vCPUs, summing to 3.5 min.", "Together these used 3.9 vCPU-hours."]}}